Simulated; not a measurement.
{"formula": "MgBeSe2", "space_group": "I-42d", "property": "point defect", "of": {"defect": "Mn on Mg's site"}, "method": {"name": "HSE06 supercell at one k-point, with the atoms held where r²SCAN left them after a search in PBEsol, and corrected for its size", "program": "VASP 6.6.1, with our DFT code for the band gap and the permittivities, and pydefect 0.10.1 for the correction", "known_error": "Twelve levels of V to Ni in five semiconductors, none an oxide or halide, lay 0.2 eV too near the valence band on average and up to 0.75."}, "notes": ["Charges from +3 to −3 were calculated, in a supercell of 48 atoms whose images lie 10.4 Å apart. There, at one mean-value k-point, away from Γ, VASP relaxed 39 defect structures with PBEsol, and then, with r²SCAN, the best at each charge that the defect held. A relaxation stops, often at its first step in the second functional, once it is predicted to gain under 4 meV more in the first or 8 meV in the second, and that gain is counted. One that runs out of steps may have up to 50 meV left. The size correction (after Kumagai and Oba) uses a static permittivity of 7.5 to 7.7 by axis.", "VASP then ran HSE06 on four of the defect's structures and on the perfect cell, with the atoms held. Those are the states that were stable in r²SCAN or might become so, with any other spin that lay lowest in PBEsol but that neither of the two could hold, and the hybrid hasn't tested any other charge. The valence-band top is the perfect cell's highest level, moved by r²SCAN's step from its k-point to the true top, and the gap of 3.6 eV is HSE06's by our DFT code.", "Where Mn has a partly filled d or f shell, its levels are less sure, since its structures and spins come from semilocal functionals, and a hybrid too can misplace such a shell.", "Only the nearest neighbours are listed, so longer bonds may be left out.", "The remaining notes are on the crystal's structure and ground state.", "The gap in r²SCAN is typically 20 to 30% too narrow, by our tests."], "caution": "Some of these results are doubtful; see the notes after them.", "structure": {"cell": {"a": 5.644, "c": 10.715}, "sites": [["Mg", "4a", 0, 0, 0], ["Be", "4b", 0, 0, 0.5], ["Se", "8d", 0.2962, 0.25, 0.125]], "relaxed_in": "r²SCAN", "starting_structure": "a calculated one from the Alexandria database"}, "values": {"host_band_gap_eV": 3.65, "stable_charges": [0], "transition_levels": []}, "ground_state": {"method": "r²SCAN", "program": "our DFT code", "energy_above_hull_meV_per_atom": 44, "magnetic_order": "none"}, "notes_on_the_results": {"notes": ["The defect is neutral at every Fermi level, with no level found in the gap. No positive state was found to be stable in the gap (though the crossing (+1/0) lies only 0.04 eV inside the valence band). No negative state was found to be stable in the gap (though the crossing (0/−1) lies only 0.49 eV inside the conduction band).", "Counting from the valence-band top, the study from r²SCAN's energies, in the same gap, has (+1/0) at 0.29 eV.", "At a charge of 0, with five unpaired electrons and 99% of the atoms' spin on one Mn, it has 4 Se at 2.57 Å, where Mg had 4 Se at 2.57 Å.", "In HSE06 some of the charge is in a band at a charge of +3, so that state is left out.", "HSE06 often makes so wide a gap too narrow, by a few tenths of an eV or, in the widest, by over 2 eV, so levels may lie further from one edge or both than is given, and one just inside the true gap may be missed."]}, "run_times": {"this_property": ["Our DFT code, r²SCAN single point (8 atoms, 75 k-points): 3 s on 4 vCPUs (Intel Xeon 6975P-C).", "Our DFT code, HSE06 single point with band energies (8 atoms, 32 k-points, bands at 1 k-point): 23 s on 16 vCPUs (AMD EPYC).", "Our DFT code, r²SCAN single point with band energies (8 atoms, 5×5×5 k-mesh, bands at 4 k-points): 10 s on 4 vCPUs (AMD EPYC).", "Our DFT code, r²SCAN DFPT Γ-point phonons, permittivity and Born charges with their ground state (8 atoms, 75 k-points, further k-points of its own for the field's response): 20 s on 16 vCPUs (AMD EPYC).", "pydefect, finite-size charge corrections, 45 runs: 2 to 3 s each on 4 vCPUs (AMD EPYC), summing to 2.0 min.", "Its runs, timed or not, include those on the perfect crystal, and the semilocal search for the defect's structures."]}}